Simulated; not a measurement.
{"formula": "Sc2Zr", "space_group": "C2/m", "property": "magnetic moments under pressure", "method": {"name": "r²SCAN, from cells of slightly less and more volume with the shape and atoms relaxed, at 0 K", "program": "dft", "known_error": "In our tests of r²SCAN on three strongly magnetic metals, the net moment's fall with pressure was within 12% of the measured one in two of them, but three times too small in YFe₂, and in 29 crystals whose d ln m/d ln V was 1 or more, another meta-GGA found no magnetic order in half, and typically differed by a factor of two in the rest."}, "caution": "The crystal's structure or ground state is in some doubt; see the notes after the results.", "values": {"log_moment_slope_with_log_volume": 0.48, "hydrostatic_bulk_modulus_GPa": 66.8}, "structure": {"cell": {"a": 11.871, "b": 3.283, "c": 7.671, "beta": 102.93}, "sites": [["Sc", "4i", 0.0319, 0, 0.3069], ["Sc", "4i", 0.3582, 0, 0.9758], ["Zr", "4i", 0.3049, 0, 0.3688]], "relaxed_in": "r²SCAN", "starting_structure": "a calculated one from the Alexandria database"}, "ground_state": {"method": "r²SCAN", "program": "dft", "energy_above_hull_meV_per_atom": 17, "magnetic_order": "ferromagnetic", "kind_of_order_is_decided_in_this_method": false}, "notes_on_the_results": {"notes": ["With 2% less and more volume (steps of 0.02 in ln V), and the shape and atoms relaxed, in the same magnetic order, the pressure changes by +1.38 and −1.29 GPa, which is a bulk modulus of 66.8 GPa. Each 1% of volume changes a by 0.36%, b by 0.31% and c by 0.35%, and the angles too.", "The integral of the spin density's size, which is 0.29 μB per atom, changes by −1.02% when squeezed and by +0.90% when stretched, so d ln m/d ln V is 0.48. The net moment changes by −0.004 and +0.001 μB per formula unit.", "The remaining notes are on the crystal's structure and ground state.", "Another structure of this formula, one from the Materials Project in space group C2/m too but with its atoms arranged differently, lies 12 meV per atom below the crystal.", "The magnetic order is undecided, since the lowest states are too close to rank with confidence. DFT often gives a metal weak moments that the real one lacks, so this one's may not be real."]}, "run_times": {"this_property": ["r²SCAN relaxation in a fixed cell, 7 runs (6 atoms, 750 k-points, spin-polarised): from 40 s (1 step) to 3.0 min (4 steps) on 16 vCPUs (Intel Xeon), summing to 11 min."]}}